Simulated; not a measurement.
{"formula": "TeO3", "space_group": "R-3c", "property": "surface energy and band edges", "of": {"face": "(0 1 -1 2)", "termination": "half a plane of O, with O at 1.31 Å and Te at 1.79 Å beneath it as cut"}, "method": {"name": "r²SCAN on a slab, with HSE06 for the band edges that are marked so", "program": "dft", "known_error": "In our tests on ten faces, ionisation energies were on average 0.4 eV off in HSE06 and 0.8 in r²SCAN, and up to 1.1 and 1.7 too low (MgO), and seven faces' affinities 0.3 and 0.4 eV off on average, and up to 0.9 and 1.2; the surface energy is untested."}, "notes": ["The band edges are the crystal's own, and leave out the face's states in the gap.", "The cut leaves half of one plane on each side, and a face that ends in a whole plane can have very different values.", "The cut breaks 7.8 Te–O (1.92 Å) bonds per nm², for the two new faces together.", "The slab is bare and stoichiometric. A learned potential (PET-OMat) chose its cut and starting positions, from which r²SCAN relaxed it, with its middle held. A reconstruction may have been missed.", "The values leave out spin–orbit coupling.", "The remaining notes are on the crystal's structure and ground state.", "The gap in r²SCAN is typically 20 to 30% too narrow, by our tests."], "caution": "Some of these results are doubtful; see the notes after them.", "values": {"surface_energy_J_per_m2": 1.52, "ionisation_energy_eV": 10.21, "electron_affinity_eV": 8.25, "ionisation_energy_hse06_eV": 11.21, "electron_affinity_hse06_eV": 8.28, "gap_at_face_eV": 0.67, "filled_surface_states_above_valence_top_eV": 1.29, "tensile_surface_stress_averaged_over_directions_N_per_m": -0.1, "outer_atoms_move_out_from_slab_middle_A": {"O": 0.06}}, "structure": {"cell": {"a": 4.945, "c": 13.079}, "sites": [["Te", "6b", 0, 0, 0], ["O", "18e", 0.3644, 0, 0.25]], "relaxed_in": "r²SCAN", "starting_structure": "a measured one from the Crystallography Open Database", "slab": {"atoms": 40, "thickness_A": 17.9, "surface_cell": {"a": 4.94, "b": 5.21, "gamma": 90.0}}}, "ground_state": {"method": "r²SCAN", "program": "dft", "energy_above_hull_meV_per_atom": 0, "magnetic_order": "none"}, "notes_on_the_results": {"notes": ["Another cut of this face, which the learned potential puts about as low or lower, wasn't calculated to the end or failed a check."]}, "run_times": {"this_property": ["The learned potential PET-OMat, first guess at the structure, which DFT may not use (8 atoms): 8 s on 4 vCPUs (Intel Xeon).", "The learned potential PET-OMat, screening and relaxations of candidate slabs, 3 runs (at most 128 atoms): from 1.9 min (1 face) to 16 min (13 faces) on 16 vCPUs (AMD EPYC), summing to 21 min.", "r²SCAN relaxation in a fixed cell, 6 runs (cell with vacuum): from 23 s (24 atoms, 16 k-points, 5 steps) to 12 min (80 atoms, 15 k-points, 11 steps) on 16 vCPUs, summing to 25 min.", "r²SCAN single point, 14 runs: from 15 s (48 atoms, 8 k-points, cell with vacuum) to 10 min (80 atoms, 77 k-points, cell with vacuum) on 16 vCPUs, summing to 28 min.", "r²SCAN single point, 6 runs: from 7 s (8 atoms, 140 k-points) to 23 s (16 atoms, 192 k-points) on 4 vCPUs, summing to 88 s.", "r²SCAN single point with band energies, 3 runs (cell with vacuum): from 44 s (40 atoms, 36 k-points, bands at 38 k-points) to 11 min (80 atoms, 24 k-points, bands at 29 k-points) on 16 vCPUs, summing to 13 min.", "r²SCAN single point with band energies, 2 runs (8 atoms, bands at 1 k-point): 6 s (108 k-points) and 11 s (100 k-points) on 4 vCPUs (Intel Xeon).", "HSE06 single point with band energies (8 atoms, 100 k-points, bands at 2 k-points): 10 s on 16 vCPUs (AMD EPYC).", "HSE06 single point, 3 runs (cell with vacuum): from 4.3 min (24 atoms, 16 k-points) to 9.0 min (48 atoms, 8 k-points) on 16 vCPUs, summing to 18 min.", "Together these used 28 vCPU-hours.", "These runs were for 4 cuts of its faces together."]}}